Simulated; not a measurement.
{"formula": "Li2TlVSe4", "space_group": "I-42m", "property": "refractive index and optical absorption", "method": {"name": "r²SCAN+rVV10 by independent particles, moved to HSE06's gap, without excitons, local fields, phonons or spin–orbit coupling", "program": "dft", "known_error": "In our tests on 54 crystals with direct gaps over 1.2 eV, it missed the refractive index measured below the gap by 3% on average, while Abbe numbers were about a quarter too high, and absorption near the edge was often only half the measured."}, "notes": ["If p, d or f levels of Tl form a band edge, spin–orbit coupling mixes them, which can brighten a weak or forbidden transition, though not one that parity forbids.", "The onsets share the error of HSE06's gap. We have no test on such crystals, and in our tests on other compounds of early transition metals HSE06 was usually wider than the measured gap, mostly an edge of absorption, by 0.4 to 1.0 eV.", "Coordinates of k are in the reciprocal axes of the conventional cell.", "The remaining notes are on the crystal's structure and ground state.", "Without spin–orbit coupling, a narrow gap in r²SCAN+rVV10 of a compound of Sb, Te, Hg or Tl can be too wide as well as too narrow."], "values": {"refractive_index_at_long_wavelengths": 2.94, "electronic_permittivity": 8.66, "refractive_index_at_589_nm": 2.98, "refractive_index_at_589_nm_by_polarisation": {"across c": 3.03, "along c": 2.89}, "birefringence_at_long_wavelengths": 0.11, "birefringence_at_589_nm": 0.139, "abbe_number": null, "onset_of_direct_absorption_at_1_per_μm_eV": 1.45, "onset_above_band_gap_eV": 0.0, "onset_of_direct_absorption_at_10_per_μm_eV": 1.56, "direct_absorption_at_589_nm_per_μm": 22, "efficiency_of_an_ideal_solar_cell_0.5_μm_thick_by_direct_absorption_percent": 32.6}, "structure": {"cell": {"a": 6.881, "c": 8.407}, "sites": [["Li", "4d", 0, 0.5, 0.25], ["Tl", "2a", 0, 0, 0], ["V", "2b", 0, 0, 0.5], ["Se", "8i", 0.1905, 0.1905, 0.3425]], "relaxed_in": "r²SCAN+rVV10", "starting_structure": "a calculated one from the Alexandria database"}, "ground_state": {"method": "r²SCAN+rVV10", "program": "dft", "energy_above_hull_meV_per_atom": 62, "magnetic_order": "none"}, "notes_on_the_results": {"notes": ["Every transition is moved up by 0.51 eV, which makes the least direct gap 1.45 eV, as in HSE06. That is also its band gap.", "The transition across r²SCAN+rVV10's least direct gap, at the zone-boundary point k = (0.5, 0, 0.5), is weak: its Kane energy 2|p|²/m is 0.75 eV, as a mean over polarisations (0.99 across c and 0.28 along c). The first transition at that point whose mean Kane energy is 1 eV or more lies 1.81 eV higher.", "The polarisations' onsets lie close together: their spread, from where one reaches 1 per μm to where all do, is 0.01 eV.", "Up to 8 eV, the mean ε₂, smoothed by 0.1 eV, has 5 peaks, of which the lowest in energy and the most prominent are 6.2 at 2.0 eV, 7.9 at 3.3 eV, 10 at 4.7 eV and 6.0 at 6.1 eV.", "Light of 589 nm lies above the direct gap, so the index there is the real part of a complex one, which we haven't tested and which can change fast with the wavelength. The mean index doesn't rise from 656 nm to 486, where it is 3.25 and 3.03, so it has no Abbe number.", "Sunlight (AM1.5G) offers 30.9 mA/cm² above the band gap of 1.45 eV, of which a film 500 nm thick on a mirror, with no reflection at its front, absorbs 30.7. With only the radiative loss of a perfect absorber with that gap, a film's efficiency would be 32.6%."]}, "run_times": {"this_property": ["HSE06 single point with band energies (8 atoms, 5×5×5 k-mesh, bands at 4 k-points): 49 s on 16 vCPUs (Intel Xeon).", "r²SCAN+rVV10 single point with independent-particle optics (8 atoms, 192 k-points, 48-point k-mesh for the optics, 90 bands, k·p interpolation between the k-points): 57 s on 4 vCPUs (Intel Xeon).", "r²SCAN+rVV10 single point with independent-particle optics (8 atoms, 192 k-points, 1 k-point for the optics, 18 empty bands): 40 s on 4 vCPUs (Intel Xeon).", "Together these used 20 vCPU-minutes."]}}